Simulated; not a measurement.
{"formula": "KCuTeS3", "space_group": "Cmcm", "property": "relaxed structure and formation energy", "method": {"name": "r²SCAN", "program": "dft", "known_error": "On compounds other than oxides and halides in our tests, it missed measured formation enthalpies by 0.06 eV per atom and volumes by 1.6% on average. Its competing phases and elements may have used any of our builds. Put on one zero, their energies agreed within 0.13 meV per atom in nine of ten, but about one magnetic run in fifty ended in another state."}, "notes": ["The values with spin–orbit coupling rest on a further run, with no atom moved. All the others leave it out.", "The hull is built from a list of measured and predicted phases of these elements, in the same method. Most of those were relaxed by a learned potential and then loosely by DFT, which in a few left the potential's cell as it was.", "In our tests the cohesive energies of 22 transition metals missed by 0.4 eV per atom on average, and a compound carries its elements' errors in proportion.", "A label such as S1 counts that element's sites, in the structure's order.", "The formation energy is relative to bcc K, fcc Cu, trigonal Te and orthorhombic S₈.", "Our list of phases has no other structure of this formula, so none was compared.", "Its two gaps alone don't show whether spin–orbit coupling has inverted the bands.", "r²SCAN puts Cu's and Ag's filled d levels too high, so such a compound's gap is typically 0.6 to 1.1 eV too narrow, and can close."], "caution": "Some of these results are doubtful; see the notes after them.", "values": {"formation_energy_eV_per_atom": -0.454, "energy_above_hull_meV_per_atom": 88, "cohesive_energy_eV_per_atom": 3.1, "band_gap_eV": 0.08, "gap_is_direct": false, "least_direct_gap_eV": 0.16, "density_g_per_cm3": 3.93, "volume_Å3_per_atom": 22.99, "magnetic_order": "none", "formation_energy_with_spin_orbit_eV_per_atom": -0.447, "band_gap_with_spin_orbit_eV": 0.06, "least_direct_gap_with_spin_orbit_eV": 0.09, "dimensions_of_bonding": 3, "is_polar": false, "nearest_neighbours_Å": {"Cu–S": 2.33, "Te–S": 2.68, "K–S": 3.19}, "neighbours": {"K": "8 S (2 at 3.19, 4 at 3.35 and 2 at 3.48 Å)", "Cu": "4 S (2 at 2.33 and 2 at 2.38 Å) [CuS₄ tetrahedron, angles 107 to 120°]", "Te": "6 S at 2.68 Å [TeS₆ octahedron]", "S1": "2 Cu at 2.38 Å (109° apart), 2 Te at 2.68 Å and 2 K at 3.19 Å", "S2": "1 Cu at 2.33 Å, 2 Te at 2.68 Å and 3 K (2 at 3.35 and 1 at 3.48 Å)"}, "shortest_distances_of_other_pairs_Å": {"K–Cu": 3.59, "K–K": 3.87, "Cu–Cu": 3.87}, "lowest_mixture_of_other_formulas": [{"formula": "K2TeS3", "space_group": "P2_1/c", "share_of_atoms": 0.5, "formation_energy_eV_per_atom": -0.889, "structure_is_from": "the Materials Project"}, {"formula": "CuS", "space_group": "R-3m", "share_of_atoms": 0.333, "formation_energy_eV_per_atom": -0.293, "structure_is_from": "our own calculations"}, {"formula": "S", "share_of_atoms": 0.083}, {"formula": "Te", "share_of_atoms": 0.083}], "energy_above_that_mixture_meV_per_atom": 88}, "structure": {"cell": {"a": 3.874, "b": 13.873, "c": 10.263}, "sites": [["K", "4c", 0, 0.2613, 0.25], ["Cu", "4c", 0, 0.5431, 0.25], ["Te", "4a", 0, 0, 0], ["S", "4c", 0, 0.944, 0.25], ["S", "8f", 0, 0.3726, 0.5541]], "relaxed_in": "r²SCAN", "before_relaxation": {"source": "a calculated one from the Alexandria database", "space_group": "Cmcm", "cell": {"a": 3.893, "b": 14.132, "c": 10.305}, "sites": [["K", "4c", 0, 0.2605, 0.25], ["Cu", "4c", 0, 0.5401, 0.25], ["Te", "4a", 0, 0, 0], ["S", "4c", 0, 0.9419, 0.25], ["S", "8f", 0, 0.3746, 0.5545]]}}, "notes_on_the_results": {"notes": ["DFT reaches this structure both by itself and after a learned potential has taken the relaxation's first steps. No distortion of lower symmetry was looked for, except any that an order of spins or orbitals brings, so the crystal may be unstable against one.", "With a gap as narrow as this crystal's, r²SCAN can put the wrong valley lowest, as it does in Ge.", "Through its 4 S, Cu shares edges with 4 Te, and corners with 2 Cu (Cu–S–Cu 109°). Through its 6 S, Te shares edges with 4 Cu and 2 Te, and corners with 2 Te (Te–S–Te 146°). That count leaves out K.", "The CuS in the mixture lies 8 meV per atom below a measured form, which is in space group P6_3/mmc (COD 9009723).", "No lower state came from starting with parallel spins. The first, coarse run had moments, which died in the relaxation.", "The band gap is indirect, from the zone-boundary point k = (0, 1, 0) to the zone-boundary point k = (0.5, 0.5, 0). The least direct gap lies at the zone-boundary point k = (0, 1, 0). Here k is in the reciprocal axes of the conventional cell."]}, "run_times": {"relaxation_and_ground_state": ["The learned potential PET-MAD, first guess at the structure, which DFT may not use (12 atoms): 12 s on 4 vCPUs (AMD EPYC).", "r²SCAN single point, 7 runs (12 atoms): from 9 s to 24 s (both of those: 108 k-points, spin-polarised, light settings) on 4 vCPUs, summing to 2.1 min.", "r²SCAN single point (12 atoms, 432 k-points): 19 s on 16 vCPUs (Intel Xeon).", "r²SCAN relaxation, 2 runs (12 atoms, 144 k-points, spin-polarised, 8 steps): 10 to 40 s each on 16 vCPUs.", "r²SCAN relaxation (12 atoms, 48 k-points, 4 steps): 17 s on 4 vCPUs (Intel Xeon).", "r²SCAN single point with band energies (12 atoms, 160 k-points, bands at 161 k-points): 13 s on 16 vCPUs (Intel Xeon).", "r²SCAN single point with band energies (12 atoms, 160 k-points, bands at 9 k-points): 6 s on 4 vCPUs (AMD EPYC).", "r²SCAN+SOC single point with band energies, 2 runs (12 atoms, 120 k-points): 30 s (bands at 10 k-points) and 30 s (with a search for the band edges over many further k-points) on 16 vCPUs (Intel Xeon).", "Together these used 49 vCPU-minutes."]}}